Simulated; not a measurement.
{"formula": "Cu2HgSnSe3S", "space_group": "Cm", "property": "point defect", "of": {"defect": "F on S's site"}, "method": {"name": "r²SCAN supercell at one k-point, searched from several starting structures in PBEsol, corrected for its size, and set against HSE06's band edges", "program": "VASP 6.6.1, with our DFT code for the band edges and the permittivity, and pydefect 0.10.1 for the correction", "known_error": "Twenty donors' levels were 0.15 eV from measured ones on average, but the seven deeper than 0.1 eV were 0.4 off and the worst 1.4; formation energies were 0.5 eV off for Schottky and Frenkel pairs, nearly all in halides, and a like calculation of neutral oxygen vacancies was 0.8 eV off; those tests had no host whose gap r²SCAN closes."}, "notes": ["Charges from +1 to −1 were calculated, in a supercell of 48 atoms whose images lie 10.8 Å apart. There, at one mean-value k-point, away from Γ, VASP relaxed eleven defect structures with PBEsol, and then, with r²SCAN, the best at each charge that the defect held. A relaxation stops, often at its first step in the second functional, once it is predicted to gain under 4 meV more in the first or 8 meV in the second, and that gain is counted. One that runs out of steps may have up to 50 meV left. The size correction (after Kumagai and Oba) uses a static permittivity of 16.1 to 18.6 by axis, from our DFT code's perturbation theory with r²SCAN. That functional gives this crystal next to no gap, so the permittivity is a rough one, from a coarse k-mesh that avoids the points of high symmetry.", "F₂ is taken as no richer than at 1000 K and 1 bar, and all else is at 0 K.", "Only the nearest neighbours are listed, so longer bonds may be left out.", "The remaining notes are on the crystal's structure and ground state.", "r²SCAN puts Cu's and Ag's filled d levels too high, so such a compound's gap is typically 0.6 to 1.1 eV too narrow, and can close."], "caution": "Some of these results are doubtful; see the notes after them.", "values": {"host_band_gap_eV": 0.41, "stable_charges": [1, 0], "further_charges_may_be_stable": true, "transition_levels": [{"charges": "+1/0", "above_valence_band_eV": null, "below_conduction_band_eV": null}], "formation_energy_with_fermi_level_at_valence_band_top_eV": {"+1": 0.67, "0": null, "-1": 2.22}, "formation_energy_with_fermi_level_in_mid_gap_eV": 0.87, "growth_for_these_energies": {"favours_the_defect": "most", "chemical_potentials_from_elements_at_0_K_eV": {"F": -3.41, "S": -0.7}, "in_equilibrium_with": ["the phases into which the crystal would decompose, in its place", "elemental Hg", "solid HgSe from the Materials Project", "solid SnSe from the Materials Project", "solid Cu₃SnS₄ from Alexandria", "solid Cu₂HgSnSe₄ from the Materials Project", "solid SnF₂ from the Materials Project"]}}, "structure": {"cell": {"a": 8.185, "b": 8.199, "c": 6.979, "beta": 125.59}, "sites": [["Cu", "4b", 0, 0.2354, 0], ["Hg", "2a", 0.4898, 0, 0.4815], ["Sn", "2a", 0.9987, 0, 0.4839], ["Se", "2a", 0.611, 0, 0.1987], ["Se", "4b", 0.1371, 0.2431, 0.7715], ["S", "2a", 0.0982, 0, 0.2107]], "relaxed_in": "r²SCAN", "starting_structure": "a calculated one from the Open Quantum Materials Database"}, "ground_state": {"method": "r²SCAN", "program": "our DFT code", "energy_above_hull_meV_per_atom": 11, "magnetic_order": "none"}, "notes_on_the_results": {"notes": ["Aligned by the mean electrostatic potential, HSE06's valence-band top lies 0.53 eV below r²SCAN's, and its conduction-band bottom 0.12 eV below r²SCAN's, whose gap is 0.00 eV with the supercell's settings. Since its bands meet or nearly do, r²SCAN's edges needn't be the same states as HSE06's, so whatever rests on them is rough. Spin–orbit coupling is left out, and may narrow that gap by up to a few tenths of an eV. Unless it is said below, a deep level stays put while those edges move, so its depth changes by that edge's shift.", "The level (+1/0) isn't settled: at a charge of 0, not every starting structure settled in the search for a distortion that traps its electron. It isn't known whether the defect can turn negative.", "At a charge of +1, it has 1 Sn at 1.98 Å, where S had 2 Cu at 2.27 Å, 1 Sn at 2.47 Å and 1 Hg at 2.61 Å (of which 2 Cu are now 3.47 to 3.50 Å away and 1 Hg is now 2.96 Å away), and lies 0.8 Å off the site, and 2 Cu atoms have moved 0.7 to 0.8 Å away from the defect's site.", "At a charge of −1 it or the atoms near it can rearrange, but the best such structure that was found misses being stable by 0.75 eV where it comes nearest: it has 1 Cu at 2.08 Å, 1 Sn at 2.41 Å and 1 Hg at 2.45 Å, where S had 2 Cu at 2.27 Å, 1 Sn at 2.47 Å and 1 Hg at 2.61 Å (of which 1 Cu is now 3.90 Å away), and lies 1.1 Å off the site, and one Sn atom has moved 0.7 Å towards the defect's site.", "These energies put the crystal 11 meV per atom above its competing phases of other formulas, which is within the functional's error, so it is taken as level with them, which narrows the chemical potentials' range or fixes them.", "These further numbers aren't settled. By r²SCAN's own states, at +1, 0 and −1, (+1/0) lies 0.54 eV inside the conduction band.", "These numbers aren't settled, and are only for information. With the Fermi level at the valence-band top, the formation energy came out at 1.07 eV or less at a charge of 0. A bound isn't a run's energy, but that of the next charge with a weakly bound carrier added."]}, "run_times": {"this_property": ["Our DFT code, r²SCAN single point (8 atoms, 60 k-points): 9 s on 4 vCPUs (Intel Xeon 6975P-C).", "Our DFT code, HSE06 single point with band energies, 2 runs (8 atoms, 75 k-points): 86 s (bands at 5 k-points) and 2.2 min (bands at 3 k-points) on 16 vCPUs (AMD EPYC).", "Our DFT code, HSE06 single point (8 atoms, 75 k-points): 80 s on 16 vCPUs (AMD EPYC).", "Our DFT code, r²SCAN single point with band energies (8 atoms, 100 k-points, bands at 4 k-points): 17 s on 4 vCPUs (Intel Xeon 6975P-C).", "Our DFT code, r²SCAN DFPT permittivity and Born charges with their ground state (8 atoms, 45 k-points): 6.6 min on 4 vCPUs (AMD EPYC 9R45).", "Our DFT code, r²SCAN DFPT Γ-point phonons with their ground state (8 atoms, 45 k-points): 35 min on 4 vCPUs (AMD EPYC 9R45).", "pydefect, finite-size charge corrections, 10 runs: 2 to 3 s each on 4 vCPUs, summing to 24 s.", "Its runs, timed or not, include those on the perfect crystal, and any on an element, but not those behind its hull of competing phases."]}}